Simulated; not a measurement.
{"formula": "Li2ScO2F", "space_group": "Pmmn", "property": "relaxed structure and formation energy", "method": {"name": "r²SCAN", "program": "dft", "known_error": "On oxides and halides in our tests, it missed measured formation enthalpies by 0.07 eV per atom and volumes by 1% on average. Its competing phases and elements may have used any of our builds. Put on one zero, their energies agreed within 0.13 meV per atom in nine of ten, but about one magnetic run in fifty ended in another state."}, "notes": ["A learned potential took the relaxation's first steps, and DFT finished it. No distortion of lower symmetry was looked for, except any that an order of spins or orbitals brings, so the crystal may be unstable against one.", "The hull is built from a list of measured and predicted phases of these elements, in the same method. Most of those were relaxed by a learned potential and then loosely by DFT, which in a few left the potential's cell as it was.", "In our tests the cohesive energies of 22 transition metals missed by 0.4 eV per atom on average, and a compound carries its elements' errors in proportion.", "A label such as Li1 counts that element's sites, in the structure's order.", "The formation energy is relative to bcc Li, hcp Sc (ferromagnetic in r²SCAN, unlike the real metal; the moments lower that metal by about 40 meV per Sc atom), O₂ molecules and F₂ molecules.", "Our list of phases has no other structure of this formula, so none was compared.", "The gap in r²SCAN is typically 20 to 30% too narrow, by our tests."], "structure": {"origin_choice": 2, "cell": {"a": 3.065, "b": 4.119, "c": 9.089}, "sites": [["Li", "2a", 0.25, 0.25, 0.0814], ["Li", "2a", 0.25, 0.25, 0.7831], ["Sc", "2a", 0.25, 0.25, 0.3951], ["O", "2b", 0.25, 0.75, 0.433], ["O", "2b", 0.25, 0.75, 0.7532], ["F", "2b", 0.25, 0.75, 0.0778]], "relaxed_in": "r²SCAN", "before_relaxation": {"source": "a calculated one, made by putting other elements into a structure from the Materials Project or the Crystallography Open Database and relaxing it with the learned potential PET-OMat", "space_group": "Pmmn", "origin_choice": 2, "cell": {"a": 3.1, "b": 4.151, "c": 9.167}, "sites": [["Li", "2a", 0.25, 0.25, 0.0826], ["Li", "2a", 0.25, 0.25, 0.7806], ["Sc", "2a", 0.25, 0.25, 0.3952], ["O", "2b", 0.25, 0.75, 0.4324], ["O", "2b", 0.25, 0.75, 0.7522], ["F", "2b", 0.25, 0.75, 0.0785]]}}, "values": {"formation_energy_eV_per_atom": -3.187, "energy_above_hull_meV_per_atom": 35, "cohesive_energy_eV_per_atom": 5.48, "band_gap_eV": 4.95, "gap_is_direct": true, "least_direct_gap_eV": 4.95, "density_g_per_cm3": 3.18, "volume_Å3_per_atom": 9.56, "magnetic_order": "none", "dimensions_of_bonding": 3, "is_polar": false, "nearest_neighbours_Å": {"Li–F": 1.99, "Sc–O": 2.04}, "neighbours": {"Li1": "4 F (2 at 2.06 and 2 at 2.11 Å) and 2 O at 2.15 Å [LiF₄O₂ octahedron]", "Li2": "2 F at 1.99 Å and 4 O (2 at 2.08 and 2 at 2.49 Å) [LiF₂O₄ octahedron, uneven bonds, angles 76 to 101°]", "Sc": "6 O (2 at 2.04, 2 at 2.09 and 2 at 2.19 Å) [ScO₆ octahedron, angles 83 to 97°]", "O1": "4 Sc (2 at 2.09 and 2 at 2.19 Å) and 2 Li at 2.49 Å", "O2": "2 Sc at 2.04 Å and 4 Li (2 at 2.08 and 2 at 2.15 Å)", "F": "6 Li (2 at 1.99, 2 at 2.06 and 2 at 2.11 Å)"}, "shortest_distances_of_other_pairs_Å": {"Li–Li": 2.71, "Li–Sc": 2.85, "Sc–Sc": 3.06}, "lowest_mixture_of_other_formulas": [{"formula": "LiScO2", "space_group": "I4_1/amd", "share_of_atoms": 0.667, "formation_energy_eV_per_atom": -3.247, "structure_is_from": "the Materials Project"}, {"formula": "LiF", "space_group": "Fm-3m", "share_of_atoms": 0.333, "formation_energy_eV_per_atom": -3.171, "structure_is_from": "the Materials Project"}], "energy_above_that_mixture_meV_per_atom": 35}, "notes_on_the_results": {"notes": ["Through its 2 O and 4 F, Li1 shares edges with 11 Li and 1 Sc, and corners with 4 Li (Li–F–Li 176 to 178°) and 2 Sc. Through its 4 O and 2 F, Li2 shares edges with 7 Li and 5 Sc, and corners with 4 Li (Li–F/O–Li 165 to 176°) and 2 Sc. Through its 6 O, Sc shares edges with 6 Li and 6 Sc, and corners with 4 Li and 2 Sc (Sc–O–Sc 161°).", "No moments survive from a start with parallel spins.", "The band gap is direct, at Γ. The valence bands are as high at the zone-boundary point k = (0, 0, 0.5), to within 0.01 eV. Here k is in the reciprocal axes of the conventional cell."]}, "run_times": {"relaxation_and_ground_state": ["The learned potential PET-MAD, first guess at the structure, which DFT may not use (12 atoms): 11 s on 4 vCPUs (AMD EPYC).", "r²SCAN single point, 2 runs (12 atoms): 11 s (80 k-points, spin-polarised) and 15 s (324 k-points) on 4 vCPUs (Intel Xeon).", "r²SCAN relaxation (12 atoms, 80 k-points, 6 steps): 11 s on 4 vCPUs (Intel Xeon).", "r²SCAN single point with band energies, 2 runs (12 atoms, 80 k-points): 7 s (bands at 16 k-points) and 29 s (bands at 117 k-points) on 4 vCPUs (Intel Xeon).", "Together these used 5.6 vCPU-minutes."]}}